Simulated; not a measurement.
{"formula": "RbLi(BH4)2", "space_group": "Cmc2_1", "property": "Raman spectrum", "method": {"name": "harmonic modes at Γ, from force constants, Born charges and Raman tensors by perturbation theory in r²SCAN, with Placzek's formula for a powder's areas at 532 nm and 300 K, off resonance", "program": "The DFT code, with our own scripts for the modes, their symmetries and their areas", "known_error": "In our tests on 40 insulators, half of 110 measured Raman lines were met within 1.4%, and nine in ten within 7%; none of those crystals had an imaginary mode at Γ."}, "notes": ["Strongest means of largest area. Widths aren't calculated, and a narrow line may stand taller.", "A mode whose frequency is imaginary or zero has no Raman strength.", "Only a few kinds of bond are examined in naming a mode's motion, so it may also stretch others.", "A negative frequency is an imaginary one.", "Wavevectors q are in the reciprocal axes of the conventional cell. After ≡ comes the shortest equivalent one.", "The remaining notes are on the crystal's structure and ground state.", "The gap in r²SCAN is typically 20 to 30% too narrow, by our tests."], "caution": "Some of these results are doubtful; see the notes after them.", "values": {"lines_allowed_by_symmetry": 69, "strongest_line_cm-1": null, "strongest_line_percent_of_area": null, "strongest_line_efficiency_1e-9_per_cm_per_sr": null, "total_efficiency_1e-9_per_cm_per_sr": null, "lines": [{"frequency_cm-1": -70, "symmetry": "B1", "area_percent_of_strongest": null, "kinetic_energy_and_motion": "H 77%, Li 21%; turns BH₄ groups"}, {"frequency_cm-1": -59, "symmetry": "A2", "area_percent_of_strongest": null, "kinetic_energy_and_motion": "H 57%, Li 36%"}, {"frequency_cm-1": 60, "symmetry": "A2", "area_percent_of_strongest": null, "kinetic_energy_and_motion": "Rb 97%"}, {"frequency_cm-1": 64, "symmetry": "B2", "area_percent_of_strongest": null, "kinetic_energy_and_motion": "Rb 99%"}, {"frequency_cm-1": 65, "symmetry": "A1", "area_percent_of_strongest": null, "kinetic_energy_and_motion": "Rb 95%"}, {"frequency_cm-1": 95, "symmetry": "A1", "area_percent_of_strongest": null, "kinetic_energy_and_motion": "B 43%, Rb 28%, H 16%; shifts BH₄ groups"}, {"frequency_cm-1": 118, "symmetry": "B1", "area_percent_of_strongest": null, "kinetic_energy_and_motion": "B 40%, Rb 27%, H 21%"}, {"frequency_cm-1": 118, "symmetry": "B2", "area_percent_of_strongest": null, "kinetic_energy_and_motion": "B 46%, Rb 28%, H 18%; shifts BH₄ groups"}, {"frequency_cm-1": 138, "symmetry": "B1", "area_percent_of_strongest": null, "kinetic_energy_and_motion": "B 44%, H 41%, Li 15%; shifts BH₄ groups"}, {"frequency_cm-1": 140, "symmetry": "A2", "area_percent_of_strongest": null, "kinetic_energy_and_motion": "B 46%, H 35%, Li 19%; shifts BH₄ groups"}, {"frequency_cm-1": 153, "symmetry": "A1", "area_percent_of_strongest": null, "kinetic_energy_and_motion": "B 61%, H 33%; shifts BH₄ groups"}, {"frequency_cm-1": 160, "symmetry": "A1", "area_percent_of_strongest": null, "kinetic_energy_and_motion": "B 70%, H 26%; shifts BH₄ groups"}, {"frequency_cm-1": 178, "symmetry": "A2", "area_percent_of_strongest": null, "kinetic_energy_and_motion": "B 62%, H 36%; shifts BH₄ groups"}, {"frequency_cm-1": 182, "symmetry": "B2", "area_percent_of_strongest": null, "kinetic_energy_and_motion": "B 64%, H 23%; shifts BH₄ groups"}, {"frequency_cm-1": 193, "symmetry": "A2", "area_percent_of_strongest": null, "kinetic_energy_and_motion": "H 41%, Li 38%, B 21%"}, {"frequency_cm-1": 197, "symmetry": "B1", "area_percent_of_strongest": null, "kinetic_energy_and_motion": "Li 45%, B 27%, H 27%"}, {"frequency_cm-1": 207, "symmetry": "B2", "area_percent_of_strongest": null, "kinetic_energy_and_motion": "B 53%, H 32%, Li 15%; shifts BH₄ groups"}, {"frequency_cm-1": 226, "symmetry": "A1", "area_percent_of_strongest": null, "kinetic_energy_and_motion": "B 57%, Li 25%, H 18%; shifts BH₄ groups"}, {"frequency_cm-1": 249, "symmetry": "B2", "area_percent_of_strongest": null, "kinetic_energy_and_motion": "B 45%, H 27%, Li 27%; shifts BH₄ groups"}, {"frequency_cm-1": 272, "symmetry": "A1", "area_percent_of_strongest": null, "kinetic_energy_and_motion": "Li 70%, H 15%"}, {"frequency_cm-1": 292, "symmetry": "B1", "area_percent_of_strongest": null, "kinetic_energy_and_motion": "H 96%; turns BH₄ groups"}, {"frequency_cm-1": 296, "symmetry": "A1", "area_percent_of_strongest": null, "kinetic_energy_and_motion": "H 71%, Li 18%; turns BH₄ groups"}, {"frequency_cm-1": 297, "symmetry": "A2", "area_percent_of_strongest": null, "kinetic_energy_and_motion": "H 97%; turns BH₄ groups"}, {"frequency_cm-1": 298, "symmetry": "B2", "area_percent_of_strongest": null, "kinetic_energy_and_motion": "Li 58%, H 26%, B 16%"}, {"frequency_cm-1": 318, "symmetry": "B2", "area_percent_of_strongest": null, "kinetic_energy_and_motion": "H 56%, Li 25%, B 19%"}, {"frequency_cm-1": 322, "symmetry": "A2", "area_percent_of_strongest": null, "kinetic_energy_and_motion": "H 90%; turns BH₄ groups"}, {"frequency_cm-1": 330, "symmetry": "B1", "area_percent_of_strongest": null, "kinetic_energy_and_motion": "H 87%; turns BH₄ groups"}, {"frequency_cm-1": 355, "symmetry": "A1", "area_percent_of_strongest": null, "kinetic_energy_and_motion": "Li 53%, H 24%, B 23%"}, {"frequency_cm-1": 363, "symmetry": "B2", "area_percent_of_strongest": null, "kinetic_energy_and_motion": "Li 45%, B 40%"}, {"frequency_cm-1": 366, "symmetry": "A2", "area_percent_of_strongest": null, "kinetic_energy_and_motion": "H 92%; turns BH₄ groups"}, {"frequency_cm-1": 409, "symmetry": "B1", "area_percent_of_strongest": null, "kinetic_energy_and_motion": "H 95%; turns BH₄ groups"}, {"frequency_cm-1": 469, "symmetry": "A1", "area_percent_of_strongest": null, "kinetic_energy_and_motion": "H 91%; turns BH₄ groups"}, {"frequency_cm-1": 495, "symmetry": "B2", "area_percent_of_strongest": null, "kinetic_energy_and_motion": "H 95%; turns BH₄ groups"}, {"frequency_cm-1": 1095, "symmetry": "A1", "area_percent_of_strongest": null, "kinetic_energy_and_motion": "H 85%, B 15%; bends BH₄ groups"}, {"frequency_cm-1": 1097, "symmetry": "B2", "area_percent_of_strongest": null, "kinetic_energy_and_motion": "H 85%; bends BH₄ groups"}, {"frequency_cm-1": 1124, "symmetry": "B1", "area_percent_of_strongest": null, "kinetic_energy_and_motion": "H 86%; bends BH₄ groups"}, {"frequency_cm-1": 1124, "symmetry": "A2", "area_percent_of_strongest": null, "kinetic_energy_and_motion": "H 83%, B 17%; bends BH₄ groups"}, {"frequency_cm-1": 1125, "symmetry": "A1", "area_percent_of_strongest": null, "kinetic_energy_and_motion": "H 85%, B 15%; bends BH₄ groups"}, {"frequency_cm-1": 1127, "symmetry": "B2", "area_percent_of_strongest": null, "kinetic_energy_and_motion": "H 84%, B 16%; bends BH₄ groups"}, {"frequency_cm-1": 1127, "symmetry": "A2", "area_percent_of_strongest": null, "kinetic_energy_and_motion": "H 86%; bends BH₄ groups"}, {"frequency_cm-1": 1129, "symmetry": "B1", "area_percent_of_strongest": null, "kinetic_energy_and_motion": "H 83%, B 17%; bends BH₄ groups"}, {"frequency_cm-1": 1134, "symmetry": "B2", "area_percent_of_strongest": null, "kinetic_energy_and_motion": "H 85%; bends BH₄ groups"}, {"frequency_cm-1": 1135, "symmetry": "A1", "area_percent_of_strongest": null, "kinetic_energy_and_motion": "H 85%, B 15%; bends BH₄ groups"}, {"frequency_cm-1": 1194, "symmetry": "A1", "area_percent_of_strongest": null, "kinetic_energy_and_motion": "H 84%, B 16%; bends BH₄ groups"}, {"frequency_cm-1": 1202, "symmetry": "B2", "area_percent_of_strongest": null, "kinetic_energy_and_motion": "H 85%; bends BH₄ groups"}, {"frequency_cm-1": 1244, "symmetry": "A1", "area_percent_of_strongest": null, "kinetic_energy_and_motion": "H 100%; bends BH₄ groups"}, {"frequency_cm-1": 1244, "symmetry": "B2", "area_percent_of_strongest": null, "kinetic_energy_and_motion": "H 100%; bends BH₄ groups"}, {"frequency_cm-1": 1254, "symmetry": "B1", "area_percent_of_strongest": null, "kinetic_energy_and_motion": "H 100%; bends BH₄ groups"}, {"frequency_cm-1": 1257, "symmetry": "A2", "area_percent_of_strongest": null, "kinetic_energy_and_motion": "H 100%; bends BH₄ groups"}, {"frequency_cm-1": 1283, "symmetry": "A2", "area_percent_of_strongest": null, "kinetic_energy_and_motion": "H 100%; bends BH₄ groups"}, {"frequency_cm-1": 1283, "symmetry": "B1", "area_percent_of_strongest": null, "kinetic_energy_and_motion": "H 100%; bends BH₄ groups"}, {"frequency_cm-1": 1333, "symmetry": "B2", "area_percent_of_strongest": null, "kinetic_energy_and_motion": "H 100%; bends BH₄ groups"}, {"frequency_cm-1": 1334, "symmetry": "A1", "area_percent_of_strongest": null, "kinetic_energy_and_motion": "H 100%; bends BH₄ groups"}, {"frequency_cm-1": 2354, "symmetry": "B2", "area_percent_of_strongest": null, "kinetic_energy_and_motion": "H 100%; stretches B–H symmetrically"}, {"frequency_cm-1": 2356, "symmetry": "A1", "area_percent_of_strongest": null, "kinetic_energy_and_motion": "H 100%; stretches B–H symmetrically"}, {"frequency_cm-1": 2374, "symmetry": "B1", "area_percent_of_strongest": null, "kinetic_energy_and_motion": "H 91%; stretches B–H antisymmetrically"}, {"frequency_cm-1": 2374, "symmetry": "A2", "area_percent_of_strongest": null, "kinetic_energy_and_motion": "H 91%; stretches B–H antisymmetrically"}, {"frequency_cm-1": 2377, "symmetry": "A1", "area_percent_of_strongest": null, "kinetic_energy_and_motion": "H 98%; stretches B–H"}, {"frequency_cm-1": 2379, "symmetry": "B2", "area_percent_of_strongest": null, "kinetic_energy_and_motion": "H 98%; stretches B–H"}, {"frequency_cm-1": 2387, "symmetry": "B2", "area_percent_of_strongest": null, "kinetic_energy_and_motion": "H 91%; stretches B–H antisymmetrically"}, {"frequency_cm-1": 2391, "symmetry": "A1", "area_percent_of_strongest": null, "kinetic_energy_and_motion": "H 91%; stretches B–H antisymmetrically"}, {"frequency_cm-1": 2408, "symmetry": "A1", "area_percent_of_strongest": null, "kinetic_energy_and_motion": "H 91%; stretches B–H antisymmetrically"}, {"frequency_cm-1": 2416, "symmetry": "A1", "area_percent_of_strongest": null, "kinetic_energy_and_motion": "H 90%; stretches B–H antisymmetrically"}, {"frequency_cm-1": 2424, "symmetry": "B2", "area_percent_of_strongest": null, "kinetic_energy_and_motion": "H 92%; stretches B–H antisymmetrically"}, {"frequency_cm-1": 2438, "symmetry": "B2", "area_percent_of_strongest": null, "kinetic_energy_and_motion": "H 91%; stretches B–H antisymmetrically"}, {"frequency_cm-1": 2439, "symmetry": "A1", "area_percent_of_strongest": null, "kinetic_energy_and_motion": "H 92%; stretches B–H antisymmetrically"}, {"frequency_cm-1": 2456, "symmetry": "A2", "area_percent_of_strongest": null, "kinetic_energy_and_motion": "H 90%; stretches B–H antisymmetrically"}, {"frequency_cm-1": 2456, "symmetry": "B1", "area_percent_of_strongest": null, "kinetic_energy_and_motion": "H 90%; stretches B–H antisymmetrically"}, {"frequency_cm-1": 2456, "symmetry": "B2", "area_percent_of_strongest": null, "kinetic_energy_and_motion": "H 91%; stretches B–H antisymmetrically"}], "optical_modes_by_where_symmetry_allows_them": {"Raman": "14A2", "Raman and infrared": "21A1 + 13B1 + 21B2"}, "mean_electronic_permittivity": 2.44}, "structure": {"cell": {"a": 4.5, "b": 14.2, "c": 7.838}, "sites": [["Rb", "4a", 0, 0.1269, 0], ["Li", "4a", 0, 0.3961, 0.0558], ["B", "4a", 0, 0.1881, 0.5843], ["B", "4a", 0, 0.4845, 0.7778], ["H", "4a", 0, 0.102, 0.5759], ["H", "4a", 0, 0.2218, 0.4412], ["H", "4a", 0, 0.4306, 0.3028], ["H", "4a", 0, 0.4692, 0.6246], ["H", "8b", 0.2191, 0.2133, 0.6648], ["H", "8b", 0.2239, 0.4505, 0.839]], "relaxed_in": "r²SCAN", "starting_structure": "a calculated one from the Materials Cloud three-dimensional crystals database, as copied in the data set Massive Atomic Diversity"}, "ground_state": {"method": "r²SCAN", "program": "dft", "energy_above_hull_meV_per_atom": 9, "magnetic_order": "none"}, "notes_on_the_results": {"notes": ["By the unsettled areas, the line of largest area above 50 cm⁻¹, at 2356 cm⁻¹ and of symmetry A1, has an efficiency of 124 × 10⁻⁹ per cm and steradian, and 24% of the area of all the transverse lines above 50 cm⁻¹. Together, they have 510 × 10⁻⁹ per cm and steradian.", "The line at 2377 cm⁻¹ is 96% as strong as the strongest, so a small error could make them change places.", "No strongest line or area counts as a value, since the structure is unstable as calculated.", "In the vibration at 2356 cm⁻¹, with the largest move of an atom taken as 0.1 Å, the first-order changes of length include −0.02 to +0.10 Å for B–H (1.22 Å long) and −0.10 to +0.02 Å for Rb–H (2.81 to 3.34 Å long, and changing most at 3.31).", "For the three strongest lines by the unsettled areas, the sites with at least 15% of the kinetic energy are: H5 (57%) and H1 (29%) in the A1 line at 2356 cm⁻¹; H3 (57%), H4 (19%) and H6 (16%) in the A1 line at 2377 cm⁻¹; H1 (45%) and H5 (31%) in the A1 line at 2391 cm⁻¹. An element's sites are numbered in the structure's order.", "An imaginary frequency means that in r²SCAN the crystal would distort along that vibration. Moving the atoms along the vibration at 70i cm⁻¹ would lower the space group to Cc.", "Polar modes are given at their transverse frequencies, with only the Raman area that is scattered within about 15 cm⁻¹ of those. Their longitudinal and oblique waves scatter at other frequencies, up to 2467 cm⁻¹, and are left out of the lines, the total and the shares.", "Its harmonic spectrum, by frozen waves, has a mode of 77i cm⁻¹ at the zone-boundary point q = (1, 0, 0) ≡ (0, 1, 0), so the crystal may distort at 0 K, and all of this is for the undistorted structure.", "The remaining notes are on the crystal's structure and ground state.", "The crystal lies 9 meV per atom above another structure of this formula, one built by analogy with a form of KLiB₂H₈, in space group Pnma."]}, "run_times": {"this_property": ["r²SCAN DFPT Γ-point phonons, permittivity and Born charges with their ground state (24 atoms, 45 k-points, 96-point k-mesh for the field's response in a reduced basis, 192-point k-mesh for the sum of the electric susceptibility): 3.4 min on 16 vCPUs (AMD EPYC).", "r²SCAN DFPT Raman tensors and χ⁽²⁾ with their ground state (24 atoms, 12 k-points, 96-point k-mesh for the density and further k-points of its own for the field's response): 51 s on 16 vCPUs (Intel Xeon).", "Together these used 68 vCPU-minutes."]}}